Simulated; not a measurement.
{"formula": "Cs2NbI4Br2", "space_group": "I4/mmm", "property": "relaxed structure and formation energy", "method": {"name": "r²SCAN+rVV10", "program": "dft"}, "notes": ["A learned potential took the relaxation's first steps, and DFT finished it. No distortion of lower symmetry was looked for, except any that an order of spins or orbitals brings, so the crystal may be unstable against one.", "The values with spin–orbit coupling rest on a further run, with no atom moved and the spins started along c. All the others leave it out.", "The hull is built from a list of measured and predicted phases of these elements, in the same method. Most of those were relaxed by a learned potential and then loosely by DFT, which in a few left the potential's cell as it was.", "In our tests the cohesive energies of 22 transition metals missed by 0.4 eV per atom on average, and a compound carries its elements' errors in proportion.", "The formation energy is relative to bcc Cs, bcc Nb, solid I₂ and solid Br₂.", "Our list of phases has no other structure of this formula, so none was compared.", "Its gap is called direct or indirect in the zone of the magnetic cell, which is twice as large as the crystal's primitive cell and folds its bands.", "Without a U, the gap in r²SCAN+rVV10 of a compound with moments on an open d shell can be several times too narrow.", "r²SCAN+rVV10 can choose the wrong magnetic order, or give one to a crystal that really has none."], "structure": {"cell": {"a": 8.252, "c": 10.537}, "sites": [["Cs", "4d", 0, 0.5, 0.25], ["Nb", "2a", 0, 0, 0], ["I", "8h", 0.2436, 0.2436, 0], ["Br", "4e", 0, 0, 0.24]], "relaxed_in": "r²SCAN+rVV10", "before_relaxation": {"source": "a calculated one, made by putting other elements into a structure from the Materials Project or the Crystallography Open Database and relaxing it with the learned potential PET-OMat", "space_group": "I4/mmm", "cell": {"a": 8.488, "c": 11.162}, "sites": [["Cs", "4d", 0, 0.5, 0.25], ["Nb", "2a", 0, 0, 0], ["I", "8h", 0.2378, 0.2378, 0], ["Br", "4e", 0, 0, 0.2292]]}}, "values": {"formation_energy_eV_per_atom": -1.312, "energy_above_hull_meV_per_atom": 0, "cohesive_energy_eV_per_atom": 3.21, "band_gap_eV": 0.47, "gap_is_direct": true, "least_direct_gap_eV": 0.47, "density_g_per_cm3": 4.75, "volume_Å3_per_atom": 39.86, "magnetic_order": "antiferromagnetic", "kind_of_order_is_decided_in_this_method": true, "net_moment_μB_per_formula_unit": 0.0, "formation_energy_with_spin_orbit_eV_per_atom": -1.302, "band_gap_with_spin_orbit_eV": 0.45, "dimensions_of_bonding": 3, "is_polar": false, "nearest_neighbours_Å": {"Nb–Br": 2.53, "Nb–I": 2.84, "Cs–I": 3.93}, "neighbours": {"Cs": "8 I at 3.93 Å and 4 Br at 4.13 Å [CsI₈Br₄ cuboctahedron]", "Nb": "2 Br at 2.53 Å (180° apart) and 4 I at 2.84 Å [NbBr₂I₄ octahedron]", "I": "1 Nb at 2.84 Å and 4 Cs at 3.93 Å", "Br": "1 Nb at 2.53 Å and 4 Cs at 4.13 Å"}, "lowest_mixture_of_other_formulas": [{"formula": "Cs2NbI6", "space_group": "I4/mmm", "share_of_atoms": 0.667, "formation_energy_eV_per_atom": -1.168, "structure_is_from": "Alexandria"}, {"formula": "Cs2NbBr6", "space_group": "Fm-3m", "share_of_atoms": 0.333, "formation_energy_eV_per_atom": -1.593, "structure_is_from": "Alexandria"}], "energy_above_that_mixture_meV_per_atom": -2}, "notes_on_the_results": {"notes": ["Spin–orbit coupling changes the gap by at most a third, and on average narrows the direct gaps by under a third of the least one, so the bands are taken not to be inverted by it."], "on_the_method": {"known_error": "On compounds with a large volume per atom in our tests, it missed measured formation enthalpies by 0.06 eV per atom and volumes by 1.7% on average. Its competing phases and elements may have used any of our builds. Put on one zero, their energies agreed within 0.13 meV per atom in nine of ten, but about one magnetic run in fifty ended in another state."}}, "run_times": {"relaxation_and_ground_state": ["r²SCAN+rVV10 single point, 5 runs (9 atoms): from 8 s (75 k-points, light settings) to 35 s (128 k-points, spin-polarised) on 4 vCPUs (Intel Xeon), summing to 89 s.", "r²SCAN+rVV10 single point, 2 runs (18 atoms, 32 k-points, spin-polarised, light settings): 13 to 14 s each on 16 vCPUs (Intel Xeon).", "r²SCAN+rVV10 relaxation, 4 runs (spin-polarised): from 14 s (9 atoms, 5×5×5 k-mesh, 2 steps) to 19 s (9 atoms, 75 k-points, 7 steps) on 16 vCPUs, summing to 66 s.", "r²SCAN+rVV10 single point with band energies, 4 runs (18 atoms, spin-polarised): from 22 s (32 k-points, bands at 8 k-points) to 53 s (64 k-points, bands at 58 k-points) on 16 vCPUs, summing to 2.3 min.", "r²SCAN+rVV10+SOC single point with band energies, 2 runs (18 atoms, 32 k-points): 58 s (bands at 8 k-points) and 90 s (with a search for the band edges over many further k-points) on 16 vCPUs (Intel Xeon).", "Together these used 1.8 vCPU-hours."]}}